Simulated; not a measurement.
{"title": "Dissociative adsorption, on bare Ag(111): NH₃ dissociates at a bond to H", "sort": "dissociative adsorption", "process": "Steps of this sort occur in chemical vapour and atomic layer deposition. These molecules and this surface are one of many combinations that were calculated for comparison, and need not be a working process.", "equation": "NH₃ → NH₂* + H*", "notation": "A star marks what is bound to the surface.", "surface": "bare Ag(111)", "molecules": ["NH₃, ammonia"], "series": [{"series": "on several surfaces: NH₃ dissociates at a bond to H", "what_changes": "the surface", "here": "bare Ag(111)"}, {"series": "on bare Ag(111): HY dissociates at a bond to H", "what_changes": "the molecule HY", "here": "NH₃"}], "method": {"slab": "The slab was cut from the bulk crystal, with 4 atomic layers. The lowest 2 are held at the bulk's places. The cell has r²SCAN+rVV10's own lattice constants. For this record DFT relaxed all but the 32 held atoms of the slab's 64 (Ag₆₄), in a periodic cell of 11.53 by 11.53 Å at 120° (1.15 nm²) that is 25 Å high.", "dft": "Plane-wave PAW DFT in our DFT code, with a cutoff of 510 eV (around which the plane waves fade out), a 4×4 mesh of k-points shifted from Γ by 0.5 and 0.5 of a step, Gaussian smearing of 0.2 eV and a dipole correction. Each gas is one molecule in a box, at the same cutoff. Structures were converged on r²SCAN+rVV10's own forces, to 0.03 eV/Å unless a doubt says otherwise, by our optimiser, in which a learned potential only chooses the next point. Each energy is then a single point with a search for lower electronic states, magnetic ones included. The values in rev-vdW-DF2 and RPBE are such single points on r²SCAN+rVV10's structures, and not those methods' own minima or saddles. RPBE has no dispersion term, so can put a state that dispersion binds, as it does a large adsorbed molecule, far too high.", "search": "Paths were searched with the potential PET-MAD (PET-MAD-S 1.6, learned from r²SCAN without spin), with D3(BJ) added. From 2 choices of reacting atoms it relaxed 201 poses with the bonds half made, tried to climb from 13 of them to saddles, and drove the bonds from 20 other starts, and found 18 paths, repeats included. The choices were of these sorts: over one Ag atom; with the molecule's H brought to an Ag atom bonded to nine Ag, and its N to an Ag atom bonded to nine Ag. A second learned potential made 129 further searches for saddles and relaxed 200 poses of the adsorbed gas. The path that is given began as the second potential's proposal. 6 of the lowest paths were then tried in DFT. The record gives one that runs downhill from the gas if there is one, and otherwise the lowest, preferring those without side reactions. Each saddle has a negative curvature in DFT, and was followed down on both sides. A lower path, or another reaction altogether, may exist. Any barrier between the gas and the path's start wasn't searched for in DFT.", "zero_point_terms": "They are harmonic, from the vibrations of 5 atoms at and around the reacting bonds, with all the others held. Each is for r²SCAN+rVV10's own states, and needn't suit a method whose value is between others.", "warnings": "The optimiser's points go through the program's interface for dynamics, which can warn of a trajectory's energy whenever the search jumps to an unrelated structure. A real change of electronic state at a given structure shows against its single point, and is then listed as a doubt."}, "known_errors": ["This sort of step missed our check against measurements. Against 10 barriers from the gas to the dissociation of H₂, CH₄ and NH₃ on elemental metals, derived from experiments, r²SCAN+rVV10 was off by 0.34 eV on average (55% of their mean size), and too low in 9. Of 24 differences over 0.3 eV between those cases, r²SCAN+rVV10 had the right sign in 24, and was off by 0.26 eV (35%) on average. Most of the references are for a rigid face, where ours relaxes. That of H₂ on Ru is on the way in from the gas, where ours is a later saddle. No precursor was checked.", "In 97 random steps of this kind, searched with one potential, a second search with twice the tries found a path more than 0.1 eV lower, or one with no barrier, in 16, where barriers averaged 0.9 eV. Three slower ones hadn't ended, and neither search can find a mechanism that wasn't among its routes.", "On our structures, mostly of non-metals, VASP's single points repeated 133 of r²SCAN+rVV10's barriers to 0.008 eV on average (1% of their mean size), and 159 reaction energies to 0.012 eV (1%). A finer k-mesh moved such values by under 0.01 eV on average (under 1%), and by 0.17 eV at most.", "Energies are electronic ones, extrapolated to no smearing, with no zero-point, thermal or entropy terms and no spin–orbit coupling. They hold for this slab and coverage, and the slab's size wasn't varied for this case."], "reacting_bonds": {"site_and_mechanism": "over one Ag atom (as the search began, since a pair that it drew together doesn't meet on the path)", "bonds_to_break": ["H66–N65"], "pairs_that_the_search_drew_together": ["H66–Ag53", "N65–Ag53"]}, "outcome": "One saddle was found on the path.", "values": [{"quantity": "barrier", "definition": "The energy of the saddle less that of the path's start.", "eV": {"r²SCAN+rVV10": 2.19, "rev-vdW-DF2": 2.17, "RPBE": 2.36}, "agreement": "The slab's 2 methods with dispersion span 0.02 eV, or 1% of r²SCAN+rVV10's value.", "zero_point_term_to_add_eV": {"r²SCAN+rVV10": -0.26}}, {"quantity": "saddle's energy from the gas", "definition": "The energy of the saddle less that of the reactants apart. It's negative where the saddle lies below the gas's level.", "eV": {"r²SCAN+rVV10": 1.6, "rev-vdW-DF2": 1.68, "RPBE": 2.28}, "agreement": "The slab's 2 methods with dispersion agree on the sign, and span 0.08 eV, or 5% of r²SCAN+rVV10's value. RPBE, without dispersion, has the same sign as r²SCAN+rVV10.", "zero_point_term_to_add_eV": {"r²SCAN+rVV10": -0.18}}, {"quantity": "reverse barrier", "definition": "The energy of the saddle less that of the path's end.", "eV": {"r²SCAN+rVV10": 0.82, "rev-vdW-DF2": 0.69, "RPBE": 0.66}, "agreement": "The slab's 2 methods with dispersion span 0.13 eV, or 16% of r²SCAN+rVV10's value.", "zero_point_term_to_add_eV": {"r²SCAN+rVV10": -0.07}}, {"quantity": "adsorption energy", "definition": "The energy of the path's start less that of the reactants apart. It's negative where the gas binds, before it reacts. Only places near the reacting sites were searched.", "eV": {"r²SCAN+rVV10": -0.58, "rev-vdW-DF2": -0.49, "RPBE": -0.08}, "agreement": "The slab's 2 methods with dispersion agree on the sign, and span 0.09 eV, or 16% of r²SCAN+rVV10's value. RPBE, without dispersion, has the same sign as r²SCAN+rVV10.", "zero_point_term_to_add_eV": {"r²SCAN+rVV10": 0.07}}, {"quantity": "reaction energy", "definition": "The energy of the path's end less that of the reactants apart. It's negative where the step releases energy. The product is the minimum in which this path ends, and may not be the lowest.", "eV": {"r²SCAN+rVV10": 0.78, "rev-vdW-DF2": 0.99, "RPBE": 1.62}, "agreement": "The slab's 2 methods with dispersion agree on the sign, and span 0.21 eV, or 27% of r²SCAN+rVV10's value. RPBE, without dispersion, has the same sign as r²SCAN+rVV10.", "zero_point_term_to_add_eV": {"r²SCAN+rVV10": -0.11}}, {"quantity": "reaction energy to the lowest product found", "definition": "The same equation's energy, to the lowest product of a separate search over sites and conformers, which a learned potential proposed and DFT relaxed. No path to that product was calculated. This case's series take this value. Its route or site, before it relaxed: with the molecule's H brought to an Ag atom bonded to nine Ag, and its N to an Ag atom bonded to nine Ag. In it N65 is bonded to H67, H68, Ag52 and Ag49; H66 is bonded to Ag53, Ag56 and Ag57.", "eV": {"r²SCAN+rVV10": 0.66, "rev-vdW-DF2": 0.86, "RPBE": 1.47}, "agreement": "The slab's 2 methods with dispersion agree on the sign, and span 0.20 eV, or 30% of r²SCAN+rVV10's value. RPBE, without dispersion, has the same sign as r²SCAN+rVV10."}], "rate_constants": {"about": "log₁₀ of rates in s⁻¹ over one saddle at one site, by harmonic transition-state theory. Each takes its method's energies, and r²SCAN+rVV10's quantum vibrations of the atoms that the zero-point terms cover, with those under 50 cm⁻¹ raised to that. The spread is that of the methods with dispersion. It isn't the whole error, since tunnelling, other paths, anharmonic motion and the other atoms' entropy are left out. None is given where a barrier is too low for the theory, or from a molecule that the method binds by under 3kT. They haven't been checked against measurements, and aren't rates of growth or etching.", "tables": [{"of": "From the gas over the saddle. It's for a free site and an ideal gas at 1 Torr, and holds while adsorbed molecules mostly desorb again. None is given where they would mostly fill the site.", "rates": [{"celsius": 100, "log10_per_second": {"r²SCAN+rVV10": -16.6, "rev-vdW-DF2": -17.6, "RPBE": -25.7}, "spread_in_decades": 1.0}, {"celsius": 200, "log10_per_second": {"r²SCAN+rVV10": -12.5, "rev-vdW-DF2": -13.3, "RPBE": -19.7}, "spread_in_decades": 0.8}, {"celsius": 300, "log10_per_second": {"r²SCAN+rVV10": -9.7, "rev-vdW-DF2": -10.4, "RPBE": -15.7}, "spread_in_decades": 0.7}, {"celsius": 400, "log10_per_second": {"r²SCAN+rVV10": -7.8, "rev-vdW-DF2": -8.3, "RPBE": -12.9}, "spread_in_decades": 0.5}]}, {"of": "From the path's start over the saddle. The molecule can desorb instead, so this doesn't rank gases by how readily they react.", "rates": [{"celsius": 100, "log10_per_second": {"r²SCAN+rVV10": -14.3, "rev-vdW-DF2": -14.1, "RPBE": null}, "spread_in_decades": 0.2}, {"celsius": 200, "log10_per_second": {"r²SCAN+rVV10": -8.8, "rev-vdW-DF2": -8.6, "RPBE": null}, "spread_in_decades": 0.2}, {"celsius": 300, "log10_per_second": {"r²SCAN+rVV10": -5.1, "rev-vdW-DF2": -5.0, "RPBE": null}, "spread_in_decades": 0.1}, {"celsius": 400, "log10_per_second": {"r²SCAN+rVV10": -2.6, "rev-vdW-DF2": -2.4, "RPBE": null}, "spread_in_decades": 0.2}]}, {"of": "Backwards from the path's end over the saddle.", "rates": [{"celsius": 100, "log10_per_second": {"r²SCAN+rVV10": 2.9, "rev-vdW-DF2": 4.7, "RPBE": 5.2}, "spread_in_decades": 1.8}, {"celsius": 200, "log10_per_second": {"r²SCAN+rVV10": 5.2, "rev-vdW-DF2": 6.6, "RPBE": 6.9}, "spread_in_decades": 1.4}, {"celsius": 300, "log10_per_second": {"r²SCAN+rVV10": 6.6, "rev-vdW-DF2": 7.8, "RPBE": 8.1}, "spread_in_decades": 1.2}, {"celsius": 400, "log10_per_second": {"r²SCAN+rVV10": 7.7, "rev-vdW-DF2": 8.7, "RPBE": 8.9}, "spread_in_decades": 1.0}]}]}, "states": {"about": "All of these are r²SCAN+rVV10's, unless a key names another method. An atom's number is its place in the cell, and a bonded neighbour is any atom within about 1.3 times the sum of the covalent radii, which at a saddle can be a mere contact. Energies count from the surface before the step, with any arriving gas far away. An imaginary wavenumber is from DFT's curvature along a direction that the optimiser's model gave, so its size is a lower limit. Stiff vibrations are the harmonic ones above 1300 cm⁻¹, of the atoms around the reacting bonds alone. Where a molecule has no bound empty level, its LUMO is a state of its box. A d band's centre is taken from 10 eV below the Fermi level to 5 eV above. The dipole is the whole cell's, and is positive where its positive end is on top.", "in_order": [{"state": "the surface before the step", "is": "a minimum", "bonded_neighbours_Å": {"Ag53": "9 Ag at 2.87 to 2.88"}, "bader_charges_e": {"Ag53": -0.02}, "work_function_eV": 4.51, "d_band_centres_from_the_fermi_level_eV": {"Ag53": -4.42}, "dipole_e_Å": 0.0}, {"state": "the arriving gas", "is": "a molecule of NH₃", "lengths_Å": {"H66–N65": 1.01}, "stiff_vibrations_per_cm": [1669, 1671, 3472, 3592, 3593], "bonded_neighbours_Å": {"N65": "H67 1.01, H66 1.01, H68 1.01", "H66": "N65 1.01"}, "bader_charges_e": {"N65": -1.05, "H66": 0.35}, "homo_lumo_gap_eV": {"r²SCAN+rVV10": 6.23}}, {"state": "the path's start", "is": "a minimum", "energy_eV": -0.58, "lengths_Å": {"H66–N65": 1.01, "H66–Ag53": 3.44, "N65–Ag53": 3.72}, "stiff_vibrations_per_cm": [1643, 1644, 3441, 3571, 3577], "bonded_neighbours_Å": {"Ag53": "9 Ag at 2.86 to 2.91", "N65": "H67 1.01, H68 1.01, H66 1.01, Ag56 2.39", "H66": "N65 1.01"}, "bader_charges_e": {"Ag53": -0.04, "N65": -1.07, "H66": 0.39, "sum over the atoms from the gas": 0.09}, "work_function_eV": 3.8, "dipole_e_Å": 0.45, "other_bonds_since_the_reactants": "Ag56–N65 formed"}, {"state": "the saddle", "is": "a saddle", "energy_eV": 1.6, "lengths_Å": {"H66–N65": 1.78, "H66–Ag53": 2.02, "N65–Ag53": 2.84}, "imaginary_wavenumber_per_cm": 1119, "stiff_vibrations_per_cm": [1511, 3403, 3512], "bonded_neighbours_Å": {"Ag53": "H66 2.02, 9 Ag at 2.81 to 3.02", "N65": "H68 1.02, H67 1.02, Ag56 2.25", "H66": "Ag52 1.90, Ag53 2.02"}, "bader_charges_e": {"Ag53": 0.06, "N65": -1.07, "H66": -0.04, "sum over the atoms from the gas": -0.4}, "work_function_eV": 4.29, "dipole_e_Å": 0.14, "other_bonds_since_the_reactants": "Ag52–H66 and Ag56–N65 formed"}, {"state": "the path's end", "is": "a minimum", "energy_eV": 0.78, "lengths_Å": {"H66–N65": 2.9, "H66–Ag53": 1.9, "N65–Ag53": 3.43}, "stiff_vibrations_per_cm": [1535, 3448, 3542], "bonded_neighbours_Å": {"Ag53": "H66 1.90, 9 Ag at 2.84 to 2.99", "N65": "H68 1.02, H67 1.02, Ag56 2.20, Ag52 2.27", "H66": "Ag49 1.84, Ag53 1.90, Ag52 2.03"}, "bader_charges_e": {"Ag53": 0.07, "N65": -1.14, "H66": -0.24, "sum over the atoms from the gas": -0.68}, "work_function_eV": 4.36, "dipole_e_Å": 0.1, "other_bonds_since_the_reactants": "Ag49–H66, Ag52–N65, Ag52–H66 and Ag56–N65 formed"}]}, "structures": {"about": "Positions in Å of the reacting groups and the atoms that hold them, with the vacuum along +z. The slab is periodic in its plane, so two bonded atoms may be printed a cell apart. The minima and saddles are r²SCAN+rVV10's.", "the path's start": "Ag49 -0.01 6.66 13.05; Ag52 1.41 4.16 13.02; Ag53 2.86 6.68 13.02; Ag56 4.32 4.17 13.11; N65 4.19 4.24 15.50; H66 3.33 4.69 15.78; H67 4.21 3.31 15.89; H68 4.96 4.76 15.89", "the saddle": "Ag49 0.03 6.65 13.14; Ag52 1.37 4.14 13.02; Ag53 2.86 6.77 12.98; Ag56 4.35 4.15 13.15; N65 3.02 4.66 14.89; H66 1.70 5.61 14.17; H67 2.67 3.95 15.54; H68 3.31 5.45 15.45", "the path's end": "Ag49 -0.05 6.70 13.07; Ag52 1.38 4.15 13.25; Ag53 2.88 6.73 13.04; Ag56 4.41 4.17 13.11; N65 3.02 3.76 14.76; H66 1.39 6.03 14.00; H67 3.15 2.91 15.31; H68 2.96 4.52 15.43"}, "run_times": ["search for the step's paths with the learned potential PET-MAD and D3(BJ) (68 atoms): 1,941 s on 16 vCPUs (Intel Xeon).", "first guesses at the step's saddles with the learned potential PET-MAD and D3(BJ) (68 atoms): 141 s on 16 vCPUs (Intel Xeon).", "searches for saddles and their ends with a learned potential, and not DFT, 3 runs (68 atoms): 8 to 219 s each on one shared H100.", "turning groups about their bonds, with no energies: 1 s on 4 vCPUs (AMD EPYC).", "relaxations with a learned potential, and not DFT, 2 runs (68 atoms): 18 to 26 s each on one shared H100.", "checks of the proposed structures with the learned potential PET-MAD and D3(BJ), 2 runs (68 atoms): 16 to 88 s each on 8 vCPUs (AMD EPYC, Intel Xeon).", "r²SCAN+rVV10 relaxation in our DFT code, with the learned potential PET-MAD choosing the steps, 7 runs (64 to 68 atoms): 114 to 282 s each on 16 vCPUs (AMD EPYC, Intel Xeon).", "r²SCAN+rVV10 single point in our DFT code, with a search for lower electronic states, 10 runs (64 to 68 atoms): 529 to 1,946 s each on 16 vCPUs (AMD EPYC, Intel Xeon, Intel Xeon Platinum 8488C).", "r²SCAN+rVV10 relaxation of a molecule in our DFT code, with the learned potential PET-MAD choosing the steps (4 atoms): 14 s on 8 vCPUs (AMD EPYC).", "r²SCAN+rVV10 single point of a molecule in our DFT code, with a search for lower electronic states (4 atoms): 14 s on 8 vCPUs (AMD EPYC).", "r²SCAN+rVV10 search for saddles and their ends in our DFT code, with the learned potential PET-MAD choosing the steps (68 atoms): 7,164 s on 16 vCPUs (Intel Xeon).", "search for the lowest product with the learned potential PET-MAD and D3(BJ) (68 atoms): 223 s on 16 vCPUs (AMD EPYC).", "rev-vdW-DF2 single point in our DFT code, with a search for lower electronic states, 2 runs (64 to 68 atoms): 612 to 1,574 s each on 16 vCPUs (AMD EPYC 9755, Intel Xeon).", "RPBE single point in our DFT code, with a search for lower electronic states, 2 runs (64 to 68 atoms): 265 to 547 s each on 16 vCPUs (AMD EPYC, Intel Xeon 6975P-C).", "rev-vdW-DF2 single point of a molecule in our DFT code, with a search for lower electronic states (4 atoms): 11 s on 8 vCPUs (AMD EPYC).", "RPBE single point of a molecule in our DFT code, with a search for lower electronic states (4 atoms): 7 s on 8 vCPUs (AMD EPYC).", "rev-vdW-DF2 single points on 3 structures in our DFT code, with a search for lower electronic states (68 atoms): 2,225 s on 16 vCPUs (Intel Xeon).", "RPBE single points on 3 structures in our DFT code, with a search for lower electronic states (68 atoms): 1,977 s on 16 vCPUs (Intel Xeon).", "r²SCAN+rVV10 force constants by finite differences in our DFT code, 4 runs (64 to 68 atoms): 374 to 3,244 s each on 16 vCPUs (Intel Xeon).", "r²SCAN+rVV10 force constants by finite differences in our DFT code (4 atoms): 47 s on 8 vCPUs (AMD EPYC)."]}